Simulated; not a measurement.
{"formula": "AcHgIO6", "space_group": "P312", "property": "lattice thermal conductivity", "of": {"temperature_K": 300}, "method": {"name": "harmonic phonons by finite displacements in r²SCAN", "program": "Our DFT code for the forces and phonopy 4.13 for the interpolation, with our own scripts for the force constants and sums", "known_error": "In our tests of r²SCAN, 11 of 136 crystals with a measured structure had an imaginary mode, and in 7 crystals whose lowest mode was at 20i to 73i cm⁻¹, VASP's lay within 9 cm⁻¹ of it."}, "notes": ["The vibrations are calculated without spin–orbit coupling, which can shift them with such heavy atoms.", "The remaining notes are on the crystal's structure and ground state.", "The gap in r²SCAN is typically 20 to 30% too narrow, by our tests."], "caution": "Some of these results are doubtful; see the notes after them.", "structure": {"cell": {"a": 5.644, "c": 5.122}, "sites": [["Hg", "1a", 0, 0, 0], ["Ac", "1d", "1/3", "2/3", 0.5], ["I", "1e", "2/3", "1/3", 0], ["O", "6l", 0.3943, 0.0591, 0.7873]], "relaxed_in": "r²SCAN", "starting_structure": "a calculated one from the Alexandria database"}, "values": {"conductivity_W_per_m_K": null}, "ground_state": {"method": "r²SCAN", "program": "our DFT code", "energy_above_hull_meV_per_atom": 0, "magnetic_order": "none"}, "notes_on_the_results": {"notes": ["No conductivity was calculated, since the Boltzmann equation needs every phonon to be real.", "There are imaginary modes at 3 of the 4 wavevectors that were calculated. The lowest calculated mode is 31i cm⁻¹ at Γ. It has 41% of its kinetic energy on Hg, 32% on O and 26% on I, and moves the atoms mostly along c. O moves furthest. So the crystal would distort at 0 K, unless zero-point motion prevents it. Heat can make such a structure stable, which harmonic phonons can't show."]}, "run_times": {"this_property": ["Our DFT code, r²SCAN single point, 13 runs (9 atoms, 192 k-points): 39 s to 1.9 min each on 4 vCPUs (Intel Xeon), summing to 21 min.", "Our DFT code, r²SCAN single point, 34 runs (18 atoms, 96 k-points): 18 to 87 s each on 16 vCPUs, summing to 21 min.", "Our DFT code, r²SCAN DFPT permittivity and Born charges with their ground state (9 atoms, 150 k-points, 6×6×6 k-mesh for the field's response in a reduced basis, 800-point k-mesh for the sum of the electric susceptibility): 4.2 min on 16 vCPUs (Intel Xeon).", "phonopy, phonon spectrum and thermal properties from given force constants (9 atoms): 4 s on 4 vCPUs (AMD EPYC).", "phonopy, phonon density of states from given force constants (9 atoms): 3 s on 4 vCPUs (AMD EPYC).", "Together these used 8.1 vCPU-hours."]}}